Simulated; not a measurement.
{"material": "A free film of polar orthorhombic (Pca2₁) ZrO2 with (001) faces, 6 layers of cations thick, in a 1×2 cell, at its crystal's own lattice, with 2 × (OH⁻ added on the polarisation's positive face and H⁺ added on its negative one) in the cell, doped with 1 × (2 Sm for Zr and 1 O vacancy) in the cell", "series": ["A free film of polar orthorhombic (Pca2₁) ZrO2 with (001) faces, 6 layers of cations thick, in a 1×2 cell, at its crystal's own lattice, with 2 × (OH⁻ added on the polarisation's positive face and H⁺ added on its negative one) in the cell, doped with 1 × (a dopant's neutral group) in the cell. What changes is the dopant.", "A free film of a compound in the phase polar orthorhombic (Pca2₁) with (001) faces, 6 layers of cations thick, in a 1×2 cell, at its crystal's own lattice, with 2 × (OH⁻ added on the polarisation's positive face and H⁺ added on its negative one) in the cell, doped with 1 × (2 Sm for the host's cation and 1 O vacancy) in the cell. What changes is the compound.", "A free film of ZrO2, 6 layers of cations thick, with 4 in each, at its crystal's own lattice, doped with 1 × (2 Sm for Zr and 1 O vacancy) in the cell. What changes is the phase and its face."], "method": "Plane-wave PAW DFT in VASP 6.6.1, with static nuclei and a 600 eV cutoff, on a neutral periodic film of Zr22Sm2O49H4 with 14 Å of vacuum and a dipole correction. It was cut from the crystal's r²SCAN+rVV10 structure (indexed on a cell of 5.273, 5.062 and 5.085 Å at 90.0°, 90.0° and 90.0°), with a face of 5.062 × 10.546 Å at 90.0°. The 4f shell of Sm is held in the core. Energies are on a 2×1 k-mesh that is shifted off Γ. Levels are on a 2×1 one with Γ, which can miss a band's edge, and so are HSE06's energies, as differences from r²SCAN+rVV10's. One-shot HSE06 is HSE06's energy and levels on r²SCAN+rVV10's orbitals, without self-consistency. There is no vibrational energy, substrate or electrode. The cell has 24 cation sites, 4 in each layer, so the dopants aren't dilute. At each depth the learned potential PET-MAD, with an electrostatic term of ours, searched their sites and surroundings, from the undoped film's r²SCAN+rVV10 structure. The dopants stay in the named layers of cations, or for an anion beside them, and anything that only balances their charge may lie about a layer further. The middle is only 2 layers under a face's, so it isn't the bulk. It is both central layers, which dopants may share, so the sign of the vacuum's step there can depend on which the search took. The faces' water and hydroxyls start as in the undoped film. Their protons may move, and their O may be replaced or taken, but they weren't otherwise searched again. A vacancy is the undoped film's site that ends empty, so one at an adsorbed water's or hydroxyl's place means that this has filled the vacancy in the lattice. r²SCAN+rVV10 relaxed the lowest few, with every atom free and steps from PET-MAD, and the other functionals' values are single points on the lowest that keeps the phase, or failing that the lowest. For the solution energy the undoped film takes up 2 cations of bixbyite Sm2O3 and gives off 2 cations of monoclinic ZrO2. By our own mark, a doped film keeps its phase if the bonds of the half of its cations that lie furthest from the dopants are, as vectors, within 0.16 Å of the undoped film's on average.", "known_errors": ["r²SCAN+rVV10's segregation energies, against 4 estimated from annealed surfaces (Y in ZrO2 and Al2O3, Ca in MgO and Mg in Al2O3): 143% off on average (our mark is 50%), and 3 are too large in size; 4 of 4 have the right sign. This missed our marks. Their trends across dopants, and the solution energies, are unchecked.", "The crystals' ionisation energies in HSE06, one-shot or self-consistent, against 9 from photoemission on oxides and GaN: 7% off on average (our mark is 10%), and 3 are too large in size; the changes between them are 71% off (mark 50%), and 24 of 27 go the right way. This missed our marks.", "A search with twice the effort, from another seed, found a lower form, by over 0.05 eV a cell, in 3 of 35 of the dopants' depths that keep their phase. The largest gain was 1.05 eV a cell, or 70% of their mean solution energy.", "With hydrogen on the faces, the levels depend on which of several nearly tied arrangements is lowest. In 33 of our first 94 watered films with several forms, those within 0.1 eV of each other differed by over 0.5 eV in the vacuum's step, and by up to 1.9 eV, or 30% of an ionisation energy.", "In PBEsol, Quantum ESPRESSO's energies for each area differ from VASP's by 1.1% on average, in 82 of our bare films.", "On average over the 319 of our bare ZrO2 films that had both, one-shot HSE06 differs from self-consistent HSE06 by 0.2% in the energy for each area, +0.05 eV (+0.6%) in the ionisation energy and +0.12 eV (+2.4%) in the gap.", "A dopant's own empty level may be further off. One-shot gaps are wider than self-consistent ones by 10% in TiO2, 32% in CeO2, and within 5% of them in our other compounds that had both.", "A doped film often has several nearly tied forms, and which is lowest can change the vacuum's step by 1 eV, or as much as its whole size."], "doubts": ["Some of these results are doubtful; see the notes after them."], "thickness_at_the_crystal's_density_nm": 1.53, "the_polarisation's_positive_face": "bottom", "segregation_energy_eV_per_Sm": {"about": "The film's energy with the dopants there, over that with them in its middle.", "in the top layer": {"r²SCAN+rVV10": -0.444, "r²SCAN": -0.37, "PBEsol": -0.366, "LDA": -0.501, "one-shot HSE06": -0.349, "methods_agree_on_the_sign": "yes"}, "in the bottom layer": {"r²SCAN+rVV10": -0.411, "r²SCAN": -0.377, "PBEsol": -0.277, "LDA": -0.293, "one-shot HSE06": -0.284, "methods_agree_on_the_sign": "yes"}}, "about_the_edges": "Against the vacuum beside each face. The film's own edges are its last filled and first empty levels, wherever in the film they lie.", "the_undoped_film's_own_edges_eV": {"r²SCAN+rVV10": {"top": {"ionisation_energy": 5.89, "electron_affinity": 1.75}, "bottom": {"ionisation_energy": 6.8, "electron_affinity": 2.66}, "gap": 4.14}, "one-shot HSE06": {"top": {"ionisation_energy": 6.64, "electron_affinity": 1.3}, "bottom": {"ionisation_energy": 7.55, "electron_affinity": 2.22}, "gap": 5.34}}, "about_the_sites": "Coordinations are Hoppe's effective ones, with their weighted bond lengths, and charges are Bader's. A vacancy's place is the undoped film's O site that is left over when the others are paired with the doped film's anions. Those often move so that two or more sites share the vacancy, and another of them, a few Å away, could then as well have been given.", "with_the_dopants": {"in the top layer": {"search": "PET-MAD relaxed 1332 starts, of which 0 left the phase, and r²SCAN+rVV10 relaxed 4. Of PET-MAD's starts, 19 came from the forms that like dopants or hosts take. The others ended +0.03, +0.08 and +0.30 eV from this one.", "r²SCAN+rVV10_change_in_the_bonds_far_from_them_A": 0.01, "that_change_in_each_layer_from_the_top_A": [0.77, 0.23, 0.07, 0.02, 0.01, 0.01], "solution_energy_eV_per_Sm": {"r²SCAN+rVV10": -0.502, "r²SCAN": -0.434, "PBEsol": -0.498, "LDA": -0.672, "one-shot HSE06": -0.47, "methods_agree_on_the_sign": "yes"}, "change_from_the_undoped_film_in_the_top's_vacuum_over_the_bottom's_eV": {"r²SCAN+rVV10": 0.08, "r²SCAN": 0.07, "PBEsol": 0.1, "LDA": 0.13}, "the_film's_own_edges_eV": {"r²SCAN+rVV10": {"top": {"ionisation_energy": 5.84, "electron_affinity": 1.82}, "bottom": {"ionisation_energy": 6.67, "electron_affinity": 2.66}, "gap": 4.02}, "one-shot HSE06": {"top": {"ionisation_energy": 6.61, "electron_affinity": 1.58}, "bottom": {"ionisation_energy": 7.45, "electron_affinity": 2.42}, "gap": 5.03}}, "r²SCAN+rVV10_sites": [{"what": "Sm", "depth_under_the_top_layer_A": -0.21, "coordination": 5.8, "bond_A": 2.323, "bader_charge_e": 2.15}, {"what": "Sm", "depth_under_the_top_layer_A": -0.12, "distances_to_those_before_A": [5.2], "coordination": 4.9, "bond_A": 2.268, "bader_charge_e": 2.14}, {"what": "O vacancy", "depth_under_the_top_layer_A": -1.3, "distances_to_those_before_A": [4.28, 1.84]}]}, "in the middle": {"search": "PET-MAD relaxed 1070 starts, of which 276 left the phase, and r²SCAN+rVV10 relaxed 7. Of PET-MAD's starts, 14 came from the forms that like dopants or hosts take. The others ended -0.41 (out of the phase), +0.16, +0.19, +0.42 (out of the phase), +0.58 and +0.58 eV from this one.", "r²SCAN+rVV10_change_in_the_bonds_far_from_them_A": 0.15, "that_change_in_each_layer_from_the_top_A": [0.5, 0.54, 0.39, 0.18, 0.05, 0.03], "solution_energy_eV_per_Sm": {"r²SCAN+rVV10": -0.058, "r²SCAN": -0.065, "PBEsol": -0.132, "LDA": -0.171, "one-shot HSE06": -0.122, "methods_agree_on_the_sign": "yes"}, "change_from_the_undoped_film_in_the_top's_vacuum_over_the_bottom's_eV": {"r²SCAN+rVV10": 1.4, "r²SCAN": 1.41, "PBEsol": 1.33, "LDA": 1.35}, "the_film's_own_edges_eV": {"r²SCAN+rVV10": {"top": {"ionisation_energy": 7.03, "electron_affinity": 3.06}, "bottom": {"ionisation_energy": 6.53, "electron_affinity": 2.56}, "gap": 3.97}, "one-shot HSE06": {"top": {"ionisation_energy": 7.79, "electron_affinity": 2.62}, "bottom": {"ionisation_energy": 7.29, "electron_affinity": 2.12}, "gap": 5.17}}, "r²SCAN+rVV10_sites": [{"what": "Sm", "depth_under_the_top_layer_A": 5.18, "coordination": 6.0, "bond_A": 2.309, "bader_charge_e": 2.12}, {"what": "Sm", "depth_under_the_top_layer_A": 5.02, "distances_to_those_before_A": [3.5], "coordination": 5.8, "bond_A": 2.307, "bader_charge_e": 2.13}, {"what": "O vacancy", "depth_under_the_top_layer_A": 3.51, "distances_to_those_before_A": [3.18, 1.89]}]}, "in the bottom layer": {"search": "PET-MAD relaxed 1425 starts, of which 0 left the phase, and r²SCAN+rVV10 relaxed 3. Of PET-MAD's starts, 18 came from the forms that like dopants or hosts take. The others ended +0.00 and +0.00 eV from this one.", "r²SCAN+rVV10_change_in_the_bonds_far_from_them_A": 0.02, "that_change_in_each_layer_from_the_top_A": [0.01, 0.01, 0.03, 0.08, 0.24, 0.66], "solution_energy_eV_per_Sm": {"r²SCAN+rVV10": -0.469, "r²SCAN": -0.442, "PBEsol": -0.41, "LDA": -0.464, "one-shot HSE06": -0.406, "methods_agree_on_the_sign": "yes"}, "change_from_the_undoped_film_in_the_top's_vacuum_over_the_bottom's_eV": {"r²SCAN+rVV10": 0.21, "r²SCAN": 0.21, "PBEsol": 0.22, "LDA": 0.23}, "the_film's_own_edges_eV": {"r²SCAN+rVV10": {"top": {"ionisation_energy": 5.58, "electron_affinity": 1.7}, "bottom": {"ionisation_energy": 6.28, "electron_affinity": 2.4}, "gap": 3.88}, "one-shot HSE06": {"top": {"ionisation_energy": 6.34, "electron_affinity": 1.3}, "bottom": {"ionisation_energy": 7.05, "electron_affinity": 2.01}, "gap": 5.04}}, "r²SCAN+rVV10_sites": [{"what": "Sm", "depth_under_the_top_layer_A": 12.68, "coordination": 5.8, "bond_A": 2.344, "bader_charge_e": 2.16}, {"what": "Sm", "depth_under_the_top_layer_A": 12.85, "distances_to_those_before_A": [3.62], "coordination": 6.4, "bond_A": 2.407, "bader_charge_e": 2.18}, {"what": "O vacancy", "depth_under_the_top_layer_A": 13.98, "distances_to_those_before_A": [2.4, 4.4]}]}}, "r²SCAN+rVV10_structure_with_the_dopants_in_the_top_layer": {"cell_A": [[5.062, 0.0, 0.0], [0.0, 10.546, 0.0], [0.0, 0.0, 30.6]], "fractional_positions": {"H": "0.5411 0.9289 0.7708; 0.6767 0.1962 0.7613; 0.6705 0.4454 0.2428; 0.2914 0.1740 0.2292", "O": "0.5788 0.1249 0.7499; 0.5723 0.8767 0.7455; 0.5617 0.4224 0.7400; 0.8762 0.6795 0.6846; 0.0715 0.9313 0.6801; 0.9112 0.1752 0.6780; 0.0800 0.4285 0.6757; 0.4514 0.1052 0.6580; 0.5445 0.8645 0.6569; 0.4379 0.6062 0.6561; 0.5428 0.3581 0.6534; 0.9085 0.5530 0.5970; 0.0686 0.8014 0.5965; 0.9177 0.0497 0.5945; 0.0662 0.3019 0.5930; 0.4517 0.1194 0.5748; 0.5313 0.8698 0.5742; 0.4515 0.6208 0.5738; 0.5334 0.3690 0.5729; 0.0720 0.4268 0.5132; 0.9140 0.1736 0.5121; 0.9192 0.6741 0.5119; 0.0687 0.9232 0.5118; 0.4497 0.1046 0.4917; 0.5344 0.3562 0.4913; 0.4545 0.6073 0.4909; 0.5355 0.8558 0.4906; 0.0705 0.3016 0.4329; 0.9123 0.0494 0.4302; 0.9082 0.5496 0.4300; 0.0827 0.7975 0.4299; 0.5259 0.3711 0.4096; 0.4451 0.1176 0.4094; 0.4519 0.6205 0.4066; 0.5448 0.8691 0.4059; 0.8831 0.1891 0.3547; 0.0764 0.9259 0.3519; 0.0649 0.4319 0.3504; 0.9202 0.6778 0.3503; 0.4181 0.1157 0.3278; 0.5176 0.3577 0.3275; 0.5346 0.8643 0.3200; 0.4550 0.6102 0.3196; 0.8558 0.0466 0.2844; 0.0412 0.2968 0.2725; 0.1030 0.8114 0.2676; 0.9099 0.5612 0.2651; 0.5208 0.3863 0.2440; 0.4120 0.1133 0.2421", "Sm": "0.2969 0.2622 0.7053; 0.2731 0.7547 0.7024", "Zr": "0.7247 0.0085 0.6958; 0.7293 0.4968 0.6901; 0.7213 0.7247 0.6166; 0.2622 0.9740 0.6160; 0.7322 0.2199 0.6156; 0.2594 0.4705 0.6139; 0.7226 0.5036 0.5328; 0.2623 0.7545 0.5325; 0.7247 0.0033 0.5325; 0.2622 0.2531 0.5323; 0.2548 0.4744 0.4512; 0.7225 0.2192 0.4502; 0.7334 0.7230 0.4495; 0.2588 0.9703 0.4492; 0.2454 0.2550 0.3705; 0.7057 0.5007 0.3677; 0.2847 0.7585 0.3657; 0.7222 0.0124 0.3647; 0.7905 0.7251 0.2917; 0.2177 0.9851 0.2876; 0.2192 0.4589 0.2868; 0.6871 0.2236 0.2850"}}, "notes_on_the_results": {"doubts": ["The film with the dopants in the middle is only metastable. Another, in which the bonds far from them change by 0.41 Å, lies 0.41 eV a cell lower in r²SCAN+rVV10. No barrier towards the lower film was calculated, so this one may only rest on a shoulder on the way there.", "With the host's own atoms put back, the film with the dopants in the bottom layer relaxes in PET-MAD to 1.15 eV over the undoped film, so its values probably include a lasting rearrangement of the host or its protons.", "With the dopants in the middle, the bonds of a face's layer change by 0.50 Å, though the film passes our mark, so the values that count from it include that rearrangement.", "The undoped film may have such a lower form too, whether or not its own record has found one, so this doesn't show that the dopants cause it."]}, "run_times": ["a crystal's r²SCAN+rVV10 relaxation in VASP, with steps from PET-MAD, 2 runs (12 atoms): 274 to 1,361 s each on 16 vCPUs (AMD EPYC).", "a search of the faces with the learned potential PET-MAD, 4 runs (36 to 78 atoms): 276 to 700 s each on 16 vCPUs (AMD EPYC, Intel Xeon).", "a film's r²SCAN+rVV10 relaxation in VASP, with steps from PET-MAD, 27 runs (77 to 78 atoms): 649 to 2,453 s each on 16 vCPUs (AMD EPYC, Intel Xeon).", "a search of the dopants' sites with the learned potential PET-MAD, 16 runs (77 atoms): 280 to 1,885 s each on 32 vCPUs (AMD EPYC, Intel Xeon).", "a search of the dopants' sites with the learned potential PET-MAD, 10 runs (77 atoms): 35 to 155 s each on 8 vCPUs (AMD EPYC, Intel Xeon).", "a film's single points in VASP, in r²SCAN+rVV10, r²SCAN, PBEsol and the LDA, with Bader's charges by critic2, 4 runs (77 to 78 atoms): 1,808 to 3,666 s each on 16 vCPUs (AMD EPYC).", "a film's one-shot HSE06 single point in VASP, after one in r²SCAN+rVV10, 4 runs (77 to 78 atoms): 526 to 845 s each on 32 vCPUs (AMD EPYC, Intel Xeon).", "a crystal's single points in VASP, in r²SCAN+rVV10, r²SCAN, PBEsol and the LDA, with Bader's charges by critic2 (24 atoms): 511 s on 8 vCPUs (AMD EPYC).", "a crystal's one-shot HSE06 single point in VASP, after one in r²SCAN+rVV10, 2 runs (24 to 40 atoms): 177 to 706 s each on 16 vCPUs (AMD EPYC, Intel Xeon).", "a crystal's r²SCAN+rVV10 relaxation in VASP, with steps from PET-MAD (40 atoms): 1,708 s on 32 vCPUs (AMD EPYC).", "a crystal's single points in VASP, in r²SCAN+rVV10, r²SCAN, PBEsol and the LDA, with Bader's charges by critic2 (40 atoms): 703 s on 32 vCPUs (Intel Xeon).", "a crystal's single points in VASP, in r²SCAN+rVV10, r²SCAN, PBEsol and the LDA, with Bader's charges by critic2 (12 atoms): 179 s on 16 vCPUs (AMD EPYC).", "a crystal's one-shot HSE06 single point in VASP, after one in r²SCAN+rVV10 (12 atoms): 197 s on 8 vCPUs (AMD EPYC)."]}